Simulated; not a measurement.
{"formula": "SrAu3", "space_group": "Pnma", "property": "orbital make-up of the electronic states", "method": {"name": "r²SCAN, with Löwdin's projections of the states", "program": "our DFT code", "known_error": "In our tests on 61 crystals, our DFT code and VASP agreed within 0.05 eV on a centre and 1 point on a share nine times in ten, but another choice of orbitals often changes a share by 10 to 60% of itself, and typically moves a centre by 0.1 eV, or by 0.3 for an early metal's d and 0.7 for a metal's p."}, "notes": ["Our DFT code projects the states on free atoms' orbitals, made orthogonal by Löwdin's method, and our own script averages over energy, so counts and shares are approximate.", "A shell's centre is the mean energy of the middle 80% of its filled states, over all its element's atoms, and its marks are the means around their 10% and 90% points. Its count includes its share of the bonds, so a formally empty shell has one too.", "Energies are from the Fermi level, and states are counted down to −12 eV. A shell may have gaps between its marks, so its centre is a mean and needn't be a level. Weight in a distant band can pull a mark far out, and the centre too.", "Densities of states are of both spins, and are converged to about 5%, except beside narrow peaks and in dips. Those at the Fermi level are averaged over about 0.1 eV, so beside a steep edge they take in its tail.", "The empty d shell of Sr is projected on for the shares, and not for the counts.", "The d shell of Sr is wide enough to take in part of the neighbours' states, so its weight at the Fermi level can be too high.", "These states are calculated without spin–orbit coupling, which would split Au 5d."], "caution": "Some of these results are doubtful; see the notes after them.", "structure": {"cell": {"a": 8.121, "b": 7.741, "c": 5.85}, "sites": [["Sr", "4c", 0.0335, 0.25, 0.1244], ["Au", "4c", 0.3769, 0.25, 0.8643], ["Au", "8d", 0.1749, 0.0574, 0.5865]], "relaxed_in": "r²SCAN", "starting_structure": "a calculated one from the Alexandria database"}, "values": {"filled_shells": {"Au 5d": {"electrons_per_atom": 9.8, "centre_eV": -4.38, "lower_mark_eV": -6.0, "upper_mark_eV": -2.8}}, "states_at_the_fermi_level_per_eV_per_atom": 0.26, "mean_states_per_eV_per_atom_in_ranges_from_the_fermi_level": {"−1.5 to 0 eV": 0.28, "−0.3 to 0 eV": 0.31, "0 to 0.3 eV": 0.3, "0 to 1.5 eV": 0.36}, "shares_at_the_fermi_level_percent": {"Sr 4d": 28, "Au 5d": 17, "the rest": 56}, "states_at_the_fermi_level_per_eV_per_atom_of_its_element": {"Sr 4d": 0.29, "Au 5d": 0.059}}, "ground_state": {"method": "r²SCAN", "program": "our DFT code", "energy_above_hull_meV_per_atom": 29, "magnetic_order": "none"}, "notes_on_the_results": {"notes": ["Within 1.5 eV of the Fermi level the density of states, per eV and atom and averaged over about 0.1 eV, is highest (0.47) at +0.95 eV. Within 1.5 eV of the Fermi level it is lowest (0.21) at −0.85 eV.", "The rest of the states lies in shells that aren't named, such as most elements' outer s, or in no orbital, as between the atoms. At the Fermi level it is so large that the named shells are a poor description. Most metals' empty p shells aren't projected on, so their neighbours' counts and shares take in part of that weight."]}, "run_times": {"this_property": ["Our DFT code, r²SCAN single point with density of states, 2 runs (16 atoms, 150 k-points, 792-point k-mesh for the density of states): 55 to 74 s each on 16 vCPUs.", "Of these, the runs added for the analysis of the shells (methods run: r²SCAN) used 20 vCPU-minutes.", "Of these, the runs added for the analysis of the Fermi level (methods run: r²SCAN) used 15 vCPU-minutes.", "A calculation may also rest on runs that weren't added for it."]}}